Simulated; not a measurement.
{"reaction": "[VOF₃(OH)(H₂O)]⁻ + H⁺ + e⁻ ⇌ [VOF₃(H₂O)]⁻ + H₂O", "what": "Reduction of V(V) with 3 × fluoride, at a net charge of −1, to V(IV), with a proton for each electron", "ligand": {"name": "fluoride", "as_a_neutral_molecule": "HF", "SMILES_without_its_movable_protons,_and_with_its_donors_numbered": "[F-:1]"}, "about": "An equilibrium in water at 25 °C and infinite dilution, of the sort that decides what wet etches, cleans and polishes dissolve and keep in solution. A complex here has one central atom, and is given in its lowest form found, with whatever number of bound waters that has. Ions and ligands are crossed to fill series, so many of these species would really precipitate, polymerise or react further, or form too slowly to be seen, and none of that is considered.", "series": ["Reduction of M(V) with 3 × fluoride, at a net charge of −1, to M(IV), with a proton for each electron", "Reduction of V(V) with 3 × L, at a net charge of −1, to V(IV), with a proton for each electron", "Reduction of V(V) with n × fluoride, at a net charge of −1, to V(IV), with a proton for each electron", "Reduction of V(V) with 3 × fluoride, at a net charge of q, to V(IV), with a proton for each electron"], "method": {"solvent": "There are two models of the water, both inside a continuum. The fuller one gives each solute 12 explicit outer waters, beyond any that are bound to its centre. The other has no outer waters. The continuum has no hydrogen bonds, and hydrates small or highly charged ions too weakly, so without outer waters a reaction that neutralises charge is often too favourable by many powers of ten.", "structures": "The learned potential OrbMol-v2, with a cheap continuum and corrections from DFT, searched the number of bound waters, the donors, the protons' places, the shape and the conformation. The lowest forms were then relaxed in B3LYP-D4 by PySCF, in C-PCM water with SMD's radii, with def2-SVP on H to F, def2-TZVP on heavier atoms (less the main groups' f functions), and diffuse functions on N, chalcogens and halogens. They were ranked by their free energy in ωB97M-V, the main method, less 8 kJ/mol for each bound water, which is our estimate of its gain from outer waters. The lowest was given outer waters, as were any close second and any likely form with one or two more bound waters, which may last only among outer ones. The lowest of those was then taken, by that method and the potential's vibrations, or by DFT's own where those were in doubt. It's used in every method. The model with no outer waters uses the form from which that cluster was begun, which needn't be its own lowest. Except under its clusters, a species is described below as it is with no outer waters.", "outer_waters": "The learned potential searched about 250 arrangements of the outer waters on that form, and B3LYP-D4 relaxed the whole of the likeliest cluster in which the solute keeps its protons and ligands. Its vibrations are from one-sided differences of DFT's forces, less the potential's estimate of their anharmonic error. A solute X has the chemical potential of X(H₂O)₁₂, less that of (H₂O)₁₂ at a twelfth of the liquid's concentration. One minimum so stands for the liquid's many arrangements. Bound waters may come off as it relaxes, which leaves more than 12 outer ones, and those further ones are subtracted at water's own chemical potential. The solute's conformation isn't searched again among the waters, so it may keep an inner hydrogen bond that they would really open. A free ligand, or an ion with only water's ligands, usually has the mean of two or three independent searches. Any CCSD(T) value with outer waters is ωB97M-V's, plus what CCSD(T) changes in the reaction without them, in which each proton is for this counted as H₃O⁺ less H₂O. There is none if a species has another form among the waters.", "free_energies": "All methods share the terms for nuclear motion: a rigid rotor with B3LYP-D4's unscaled harmonic vibrations, from differences of its forces, with Grimme's free-rotor entropy for modes under about 100 cm⁻¹. Small imaginary wavenumbers, which waters' nearly free turns often give, count as real. The terms include the spin's multiplicity and the symmetry number, which for a complex and its clusters is that of its donors on the nearest ideal polyhedron, halved if it's chiral and its ligand isn't. A linear complex has the whole molecule's, if that is larger. Other forms, conformers and orbital degeneracy aren't counted. Solutes are at 1 mol/L, and water is the pure liquid.", "stand_ins": "So it searched again, with a closed-shell element standing in for the centre, for the forms and outer waters of [VOF₃(OH)(H₂O)]⁻, and for the forms and outer waters of [VOF₃(H₂O)]⁻. DFT relaxed both results with the real element, and the second was taken if it was clearly lower or a new form.", "energies": "Final energies are single points by PySCF, in the def2-TZVPD basis with density fitting, in SMD's continuum of water at 25 °C, with SMD18's radii for Br and I and at least 2 Å for each metal. Elements past Kr have def2's scalar-relativistic core potentials, and there is no other relativity, no spin–orbit coupling and no counterpoise correction. The second continuum is C-PCM, with 1.2 times the van der Waals radii (1.32 Å for H, and at least 2.4 Å for metals) and no surface tensions. The values in a vacuum are on the same structures. There most ions with two or more negative charges don't bind their last electrons, which only the basis holds in. Open shells are unrestricted. Several fillings of the centre's open shell were tried where its levels lie close.", "water": "With outer waters, a water molecule's chemical potential is the step from (H₂O)₁₂ to (H₂O)₁₃, by the means of about 16 searches of each. Without them, it's that of one molecule in the continuum, at 55.34 mol/L.", "electrons": "The electron is at the standard hydrogen electrode, with H₂ gas at 1 bar calculated in the same method.", "properties": "Charges, spins and Wiberg's bond orders are of ωB97M-V's orbitals in SMD, in intrinsic atomic orbitals that are built on the free atoms' Hartree–Fock orbitals. The frontier levels are that calculation's too, where the lowest empty one is often a diffuse state, and the dipole is about the centre of mass.", "tests": "Of 464 species that were searched again with twice the starts, 13 came out over 14 kJ/mol lower with outer waters, which is 2.5 powers of ten in a constant, and 13 as much higher. The largest fall was 25 kJ/mol. Of 925 searches of outer waters on ions that had several, 1 ended over 25 kJ/mol above their middle one, or the lower of two. Such a stray is left out, but wouldn't be noticed in a complex with a ligand, which nearly always has only one. In 189 reactions with no outer waters, ωB97M-V/def2-QZVPPD was 2.9 kJ/mol from the main method on average (4.2% of their free energies' mean size). In 189 reactions with no outer waters, ωB97M-V by Psi4 was 0.9 kJ/mol from the main method on average (1.3% of their free energies' mean size).", "runs": "The runs below include those on rival forms, whose warnings needn't apply to the forms that are used."}, "results": [{"model": "with 12 outer waters", "equation": "[VOF₃(OH)(H₂O)]⁻ + H⁺ + e⁻ ⇌ [VOF₃(H₂O)]⁻ + H₂O", "known_error": "Against 76 potentials that were measured, or follow from measured constants, ωB97M-V's values with 12 outer waters were 0.20 V off on average (34% of their mean size), with a mean error of +0.12. The other methods' average misses were: PBE0-D3(BJ) 0.19, r²SCAN-D4 0.31, CCSD(T) 0.08 (on 12). Between like-charged cases that differ only in the ion or the ligand, the 104 changes were off by 35% of their measured mean size, and 96% of the 83 of 0.2 V or more had the right sign. Within one oxidation state, the 46 changes were off by 14% of their measured mean size, and 100% of the 35 of 0.2 V or more had the right sign. The check of ωB97M-V, whose marks were 0.3 V, 50% and 85%, was passed. For the 6 with this case's charges, the mean error was +0.17, with a standard deviation of 0.39. Too few have this ion or this ligand to give an error for those.", "scatter": "Independent searches of one solute's outer waters scatter by about 6 kJ/mol, which here is a standard deviation of about 0.08 in the value.", "standard potential against the hydrogen electrode, in V": {"ωB97M-V": 1.36, "PBE0-D3(BJ)": 1.3, "r²SCAN-D4": 0.63}, "agreement": "The 3 methods agree in sign, and span 0.73, or 54% of ωB97M-V's value. They share the structures and the model of the water, whose errors aren't in that spread."}, {"model": "with no outer waters", "equation": "[VOF₃(OH)(H₂O)]⁻ + H⁺ + e⁻ ⇌ [VOF₃(H₂O)]⁻ + H₂O", "known_error": "Against 76 potentials that were measured, or follow from measured constants, ωB97M-V's values with no outer waters were 0.47 V off on average (83% of their mean size), with a mean error of +0.43. The other methods' average misses were: PBE0-D3(BJ) 0.36, r²SCAN-D4 0.27, LC-ωPBE-D3(BJ) 0.44, CCSD(T) 0.29 (on 12). Between like-charged cases that differ only in the ion or the ligand, the 104 changes were off by 29% of their measured mean size, and 99% of the 83 of 0.2 V or more had the right sign. Within one oxidation state, the 46 changes were off by 18% of their measured mean size, and 100% of the 35 of 0.2 V or more had the right sign. The check of ωB97M-V, whose marks were 0.3 V, 50% and 85%, was missed. For the 6 with this case's charges, the mean error was +0.29, with a standard deviation of 0.45. Too few have this ion or this ligand to give an error for those.", "standard potential against the hydrogen electrode, in V": {"ωB97M-V": 1.23, "PBE0-D3(BJ)": 1.08, "r²SCAN-D4": 0.39, "LC-ωPBE-D3(BJ)": 1.27}, "agreement": "The 4 methods agree in sign, and span 0.88, or 72% of ωB97M-V's value. They share the structures and the model of the water, whose errors aren't in that spread.", "in_another_continuum": {"ωB97M-V in C-PCM": 1.16}}], "change_per_unit_of_pH_V": -0.059, "free_energy's_parts_kJ_per_mol, with H₂ as the reductant": {"ωB97M-V energy in a vacuum": -55.5, "ωB97M-V SMD solvation": -59.9, "B3LYP-D4 nuclear motion, with spin and symmetry": -3.4, "total with no outer waters": -118.8, "ωB97M-V change to the model with outer waters": -12.4, "total with 12 outer waters": -131.1}, "species": [{"species": "[VOF₃(OH)(H₂O)]⁻", "spin": "singlet", "coordination_number": 6, "shape": "distorted octahedral", "opposite_each_other": ["F and F", "F and OH", "H₂O and O"], "bonds_to_the_centre": [{"donor": "F", "B3LYP-D4_lengths_Å": [1.843, 1.844, 1.852], "ωB97M-V_bond_orders": [0.58, 0.58, 0.57]}, {"donor": "O", "B3LYP-D4_lengths_Å": [1.578], "ωB97M-V_bond_orders": [2.04]}, {"donor": "OH", "B3LYP-D4_lengths_Å": [1.822], "ωB97M-V_bond_orders": [0.89]}, {"donor": "H₂O", "B3LYP-D4_lengths_Å": [2.544], "ωB97M-V_bond_orders": [0.09]}], "ωB97M-V_charges_e": {"V": 1.58, "F, on average": -0.6, "O": -0.47, "OH": -0.39, "H₂O": 0.07}, "most_positive_proton": {"on": "O", "ωB97M-V_charge_e": 0.419, "B3LYP-D4_bond_length_Å": 0.97}, "ωB97M-V_levels_eV": {"highest filled": -11.104, "lowest empty": -0.552}, "ωB97M-V_dipole_D": 6.41, "ωB97M-V_SMD_solvation_energy_kJ_per_mol": -279.5, "B3LYP-D4_zero_point_energy_kJ_per_mol": 122.6, "symmetry_number": 1, "searched": {"relaxations by the learned potential": 704, "constitutions ranked by DFT": 20, "forms that DFT began to relax": 21}, "other_forms": [{"form": "[VOF₃(OH)]⁻", "spin": "singlet", "shape": "square pyramidal", "donors": {"F": 3, "O": 1, "OH": 1}, "free_energy_above_it_with_no_outer_waters_kJ_per_mol": {"ωB97M-V": -7.3, "PBE0-D3(BJ)": -11.8, "r²SCAN-D4": -4.1, "LC-ωPBE-D3(BJ)": -12.5}}], "B3LYP-D4_harmonic_wavenumbers_cm⁻¹": "100 107 144 148 159 220 256 280 321 328 330 353 405 439 472 542 554 632 735 1049 1572 3741 3768 3845", "B3LYP-D4_atoms_Å": "V 0.000 0.000 0.000; F -1.045 -1.424 0.530; F 0.493 -1.103 -1.404; F 1.575 0.885 -0.371; O -1.068 0.953 -0.664; O 0.001 0.659 1.699; O 1.707 -1.465 1.189; H 2.572 -1.379 0.758; H 0.621 0.168 2.266; H 1.478 -2.403 1.094", "forms_compared_with_outer_waters": {"about": "Each is from its own search, and as DFT left it. Their free energies are by ωB97M-V and the learned potential's vibrations, and are unsure by about 10 kJ/mol. ", "forms": [{"form": "[VOF₃(OH)(H₂O)]⁻", "spin": "singlet", "shape": "octahedral", "donors": {"F": 3, "O": 1, "OH": 1, "H₂O": 1}, "free_energy_kJ_per_mol": 0}, {"form": "[VOF₃(OH)]⁻", "spin": "singlet", "shape": "trigonal bipyramidal", "donors": {"F": 3, "O": 1, "OH": 1}, "free_energy_kJ_per_mol": 9}]}, "its_clusters_with_outer_waters": [{"hydrogen_bonds_given_to_the_outer_waters": 3, "hydrogen_bonds_taken_from_them": 7, "ωB97M-V_charge_on_them_e": -0.14, "B3LYP-D4_bonds_to_the_centre_Å": {"F": [1.845, 1.871, 1.882], "O": [1.57], "OH": [1.797], "H₂O": [2.555]}, "ωB97M-V_chemical_potential_less_that_with_no_outer_waters_kJ_per_mol": 6.5}], "the_first_cluster's_B3LYP-D4_atoms_Å": "V 0.000 0.000 0.000; F -1.315 -1.297 0.361; F 0.649 -1.286 -1.194; F 1.687 0.735 -0.125; O -0.805 0.939 -0.967; O -0.326 0.819 1.566; O 1.245 -1.597 1.559; H 2.196 -1.761 1.352; H 0.037 0.425 2.406; H 0.798 -2.468 1.480; O -3.809 -0.470 1.185; H -2.955 -0.862 0.913; H -3.540 0.245 1.812; O 3.914 0.774 1.464; H 4.085 -0.191 1.400; H 3.130 0.886 0.889; O 3.227 -1.918 -1.709; H 3.231 -2.764 -2.181; H 2.277 -1.705 -1.571; O 2.771 1.583 3.770; H 3.416 1.786 4.463; H 3.292 1.267 2.983; O 3.902 -1.951 0.914; H 4.369 -2.750 1.200; H 3.777 -2.032 -0.066; O -0.441 -3.768 1.112; H -0.899 -4.102 1.898; H -0.981 -3.011 0.807; O -4.364 0.729 -1.201; H -4.227 0.314 -0.309; H -5.319 0.684 -1.357; O 0.738 -0.254 3.836; H 1.495 0.372 3.944; H 1.039 -0.919 3.170; O -2.868 -0.797 -2.964; H -3.438 -0.268 -2.356; H -3.486 -1.366 -3.445; O -2.746 1.505 2.805; H -1.926 1.446 2.271; H -2.489 1.046 3.640; O 0.914 3.263 2.436; H 1.588 2.785 2.963; H 0.405 2.541 2.019; O -1.726 0.152 5.020; H -2.142 -0.709 5.177; H -0.844 -0.058 4.633"}, {"species": "[VOF₃(H₂O)]⁻", "spin": "doublet", "spins_tried": ["doublet"], "ωB97M-V_⟨S²⟩": 0.76, "coordination_number": 5, "shape": "distorted trigonal bipyramidal", "opposite_each_other": ["F and H₂O"], "bonds_to_the_centre": [{"donor": "F", "B3LYP-D4_lengths_Å": [1.872, 1.872, 1.881], "ωB97M-V_bond_orders": [0.52, 0.52, 0.52]}, {"donor": "O", "B3LYP-D4_lengths_Å": [1.604], "ωB97M-V_bond_orders": [1.91]}, {"donor": "H₂O", "B3LYP-D4_lengths_Å": [2.119], "ωB97M-V_bond_orders": [0.28]}], "ωB97M-V_charges_e": {"V": 1.51, "F, on average": -0.67, "O": -0.67, "H₂O": 0.16}, "ωB97M-V_spin_on_the_centre": 1.05, "most_positive_proton": {"on": "O", "ωB97M-V_charge_e": 0.436, "B3LYP-D4_bond_length_Å": 0.972}, "ωB97M-V_levels_eV": {"highest filled": -9.103, "lowest empty": 0.794}, "ωB97M-V_dipole_D": 9.08, "ωB97M-V_SMD_solvation_energy_kJ_per_mol": -308.6, "B3LYP-D4_zero_point_energy_kJ_per_mol": 87.5, "symmetry_number": 1, "searched": {"relaxations by the learned potential": 352, "constitutions ranked by DFT": 13, "forms that DFT began to relax": 18}, "other_forms": [{"form": "[VOF₃(H₂O)₂]⁻", "spin": "doublet", "shape": "octahedral", "donors": {"F": 3, "H₂O": 2, "O": 1}, "free_energy_above_it_with_no_outer_waters_kJ_per_mol": {"ωB97M-V": 11.8, "PBE0-D3(BJ)": 17.9, "r²SCAN-D4": 11.8, "LC-ωPBE-D3(BJ)": 16.9}}], "B3LYP-D4_harmonic_wavenumbers_cm⁻¹": "69 141 178 197 223 232 268 282 326 397 492 539 545 623 1006 1560 3740 3818", "B3LYP-D4_atoms_Å": "V 0.000 0.000 0.000; F 1.711 -0.151 -0.765; F -0.195 -1.853 -0.182; F -0.326 1.459 -1.127; O 0.286 0.445 1.514; O -2.117 -0.078 0.037; H -2.506 -0.954 -0.122; H -2.571 0.543 -0.557", "forms_compared_with_outer_waters": {"about": "Each is from its own search, and as DFT left it. Their free energies are by ωB97M-V and the learned potential's vibrations, and are unsure by about 10 kJ/mol. ", "forms": [{"form": "[VOF₃(H₂O)]⁻", "spin": "doublet", "shape": "square pyramidal", "donors": {"F": 3, "O": 1, "H₂O": 1}, "free_energy_kJ_per_mol": 0}, {"form": "[VOF₃(H₂O)₂]⁻", "spin": "doublet", "shape": "octahedral", "donors": {"F": 3, "H₂O": 2, "O": 1}, "free_energy_kJ_per_mol": 12}]}, "its_clusters_with_outer_waters": [{"hydrogen_bonds_given_to_the_outer_waters": 2, "hydrogen_bonds_taken_from_them": 6, "ωB97M-V_charge_on_them_e": -0.14, "B3LYP-D4_bonds_to_the_centre_Å": {"F": [1.873, 1.895, 1.895], "O": [1.607], "H₂O": [2.036]}, "ωB97M-V_chemical_potential_less_that_with_no_outer_waters_kJ_per_mol": -14.9}], "the_first_cluster's_B3LYP-D4_atoms_Å": "V 0.000 0.000 0.000; F 1.822 -0.360 -0.380; F -0.228 -1.854 0.129; F 0.122 1.319 -1.355; O 0.011 0.685 1.454; O -1.976 0.034 -0.489; H -2.633 -0.456 0.086; H -2.359 0.936 -0.635; O 2.342 2.179 2.218; H 2.832 2.052 1.372; H 1.534 1.645 2.089; O -3.854 0.484 3.207; H -4.709 0.889 3.416; H -3.298 1.221 2.847; O 1.423 4.665 1.384; H 1.728 3.817 1.785; H 0.493 4.775 1.683; O -2.216 2.342 2.025; H -1.409 1.797 1.906; H -2.604 2.381 1.121; O -3.057 2.526 -0.641; H -3.999 2.700 -0.788; H -2.578 3.394 -0.773; O -2.071 -3.338 1.491; H -2.792 -2.677 1.422; H -1.337 -2.890 1.022; O 3.427 1.791 -0.338; H 2.852 0.999 -0.453; H 2.976 2.495 -0.831; O 0.955 3.911 -1.229; H 1.178 4.144 -0.294; H 0.712 2.963 -1.213; O -1.296 4.919 1.960; H -1.675 5.486 2.648; H -1.657 4.011 2.118; O -1.663 4.806 -0.828; H -0.747 4.534 -1.076; H -1.590 5.009 0.131; O -1.729 1.913 -3.300; H -2.433 2.147 -2.671; H -0.998 1.658 -2.702; O -3.784 -1.163 1.069; H -3.902 -0.575 1.864; H -4.659 -1.238 0.659"}], "run_times": ["a search by a learned potential (OrbMol-v2, with a cheap continuum), with single points by B3LYP-D4 in C-PCM water in PySCF, 2 runs (3 to 10 atoms): 18 to 104 s each on 8 vCPUs (AMD EPYC, Intel Xeon).", "relaxation of the likeliest forms by B3LYP-D4 in C-PCM water, in PySCF, 5 runs (3 to 10 atoms): 17 to 264 s each on 4 vCPUs (AMD EPYC, Intel Xeon).", "a search by a learned potential (OrbMol-v2, with a cheap continuum), with single points and forces by B3LYP-D4 in C-PCM water in PySCF, 2 runs (11 to 13 atoms): 141 to 176 s each on 8 vCPUs (AMD EPYC).", "a search by a learned potential (OrbMol-v2, with a cheap continuum and a closed-shell stand-in for the centre), with single points by B3LYP-D4 in C-PCM water in PySCF (10 atoms): 62 s on 8 vCPUs (Intel Xeon).", "a search by a learned potential (OrbMol-v2, with a cheap continuum and a closed-shell stand-in for the centre), with single points and forces by B3LYP-D4 in C-PCM water in PySCF, 2 runs (11 to 13 atoms): 143 to 181 s each on 8 vCPUs (AMD EPYC).", "vibrations by B3LYP-D4 in C-PCM water, in PySCF, 5 runs (2 to 10 atoms): 5 to 272 s each on 4 vCPUs (AMD EPYC).", "def2-TZVPD single points in PySCF, in four functionals in SMD water, and in ωB97M-V also in C-PCM and a vacuum, 14 runs (2 to 11 atoms): 5 to 446 s each on 4 vCPUs (AMD EPYC, Intel Xeon).", "a search for forms with more bound waters by a learned potential (OrbMol-v2, with a cheap continuum), with single points by B3LYP-D4 in C-PCM water in PySCF (13 atoms): 36 s on 8 vCPUs (AMD EPYC).", "a search of outer waters by a learned potential (OrbMol-v2, with a cheap continuum), 4 runs (43 to 47 atoms): 479 to 928 s each on 32 vCPUs (AMD EPYC, Intel Xeon).", "relaxation with outer waters by B3LYP-D4 in C-PCM water, in PySCF, 8 runs (43 to 47 atoms): 661 to 1,603 s each on 16 vCPUs (AMD EPYC, Intel Xeon).", "a search of outer waters by a learned potential (OrbMol-v2, with a cheap continuum), with a closed-shell stand-in for the centre, 4 runs (43 to 47 atoms): 791 to 1,222 s each on 32 vCPUs (AMD EPYC, Intel Xeon).", "def2-TZVPD single points in PySCF, in three functionals in SMD water, 4 runs (43 to 47 atoms): 896 to 1,407 s each on 16 vCPUs (AMD EPYC).", "vibrations with outer waters by B3LYP-D4 in C-PCM water, in PySCF, 4 runs (44 to 46 atoms): 1,416 to 2,147 s each on 32 vCPUs (AMD EPYC, Intel Xeon).", "relaxation of the likeliest forms by B3LYP-D4 in C-PCM water, in PySCF, 2 runs (11 atoms): 420 to 440 s each on 8 vCPUs (AMD EPYC, Intel Xeon).", "vibrations by B3LYP-D4 in C-PCM water, in PySCF (11 atoms): 174 s on 16 vCPUs (Intel Xeon).", "relaxation by B3LYP-D4 in C-PCM water, in PySCF (2 atoms): 17 s on 4 vCPUs (AMD EPYC)."]}